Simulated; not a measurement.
{"material": "amorphous SiO₂/largely crystalline HfO₂ with an oxide layer of 75% Ti and 25% Tb", "family": "dipole layers between amorphous silica and largely crystalline hafnia", "design": {"dopant": "Tb", "codopant": "Ti", "share": 75}, "added_cations_1e14_per_cm2": {"Tb": 1.81, "Ti": 5.44}, "method": "Learned potentials made this structure. NEP89 quenched the two films, and PET-MAD relaxed them, and then, with every mass set to 25 u, melted the middle of the stack at 5000 K, held it at 3200 K for 4.5 ps, cooled it to 1400 K in 9 ps and then to 100 K, and relaxed it. r²SCAN in our DFT code at 500 eV (PAW, Γ point, dipole correction) then relaxed it for up to 12 steps, towards 0.12 eV/Å. Atoms tagged 0 stayed where the potentials put them, and those tagged 2 moved as one body. The undoped stacks' and crystalline oxides' values were calculated beforehand in our DFT code, with the same PAW files. A threshold shift is the vacuum step of a blank, which is the same stack with a layer of HfO₂, less this stack's. The learned potential is poor for open 4f shells, so it melted Y in place of Tb, and only the DFT relaxation tells the two apart. There Tb is trivalent, with its 4f electrons held in the core, so their levels are left out of the gap.", "check_against_measurements": "This method missed its check: for six elements, differences between mean shifts were 0.32 V off, where 0.25 was allowed and predicting no change gives 0.44. That supports a large change's direction, and not its size. The other quantities are unchecked. No measured shift was compared for Tb. Measured with Ti alone, in other stacks: about +0.25 V for 1 nm of its oxide (Maeng et al., Applied Physics Letters 96, 082905, 2010).", "limits": "There is no silicon channel, gate metal or fixed charge, and the layer was put at the interface by hand. The potentials have no explicit long-range electrostatics. PET-MAD's energies favour large dipoles more than r²SCAN's do, so it probably exaggerates differences between layers. The slab's free faces can set its gap. The melt's height is fixed by an assumed volume for each oxide, which the added thickness mostly repeats.", "note": "This is one small glass. Its step scatters from glass to glass by 0.6 to 1.2 V, depending on the layer, so only the mean of many is a prediction. A state's shares are as our DFT code divides it among the atoms, and another division would give other shares.", "caution": "Some of these results are doubtful; see the notes after them.", "zero_of_the_shifts": "The blank only adds HfO₂ to HfO₂, which should shift nothing, yet its vacuum step lies 0.26 ± 0.05 V from that of the stack with no layer, for an unknown cause. So the zero of these shifts is unsure by about that much, and those from the blank were mostly more negative than the measured ones. This layer's mean shift is negative from the blank and positive from the stack with no layer, so the calculation doesn't show which way it moves a threshold.", "threshold_shift_of_all_cells_V": {"mean": -0.127, "standard_error": 0.06, "cells": 128, "mean_from_the_stack_with_no_layer": 0.138}, "r2SCAN": {"vacuum_step_hafnia_less_silica_eV": -0.557, "slab_gap_eV": 3.376, "highest_filled_state_shares": {"Si": 0.0, "O": 0.95, "Hf": 0.05, "Ti": 0.0, "Tb": 0.0}, "lowest_empty_state_shares": {"Si": 0.01, "O": 0.19, "Hf": 0.03, "Ti": 0.77, "Tb": 0.01}, "threshold_shift_V": 0.161, "largest_force_left_eV_per_angstrom": 0.097, "dopants": {"Tb": {"effective_coordination_number": 5.99, "oxygen_bond_angstrom": 2.33, "share_of_its_oxygens_on_Si": 0.43, "share_of_its_oxygens_on_Hf": 0.64}, "Ti": {"effective_coordination_number": 4.36, "oxygen_bond_angstrom": 1.867, "share_of_its_oxygens_on_Si": 0.41, "share_of_its_oxygens_on_Hf": 0.41}}, "Si_O_Si_bridges": 40, "oxygens_on_one_Si": 16, "O_O_bonds": 0}, "structure_from_the_learned_potentials": {"cell_angstrom": [10.5, 10.5, 30.0], "elements": "Si O O Si Si Si Si O O Si Si O Si O O O O O O Si O O Si O O O O Si O Si O Si O O O O O O Si O O O Si O Si O Si Si O Si O Si Si O O Si O O O O O O O Si O Si O O O O O O O O O O Hf O O O O O O Hf Hf O Hf Hf Hf Hf O Hf O O Hf Hf Hf O O O O O O Hf Hf O O O O O O O Hf O O Hf O O O O O Hf O Hf O O O O O O O Hf O Hf O Hf Hf O O O Hf O Hf Hf O O O O O Ti O O O O O O Ti Tb O O Ti O Tb Ti O Ti Ti", "tags": "11100111110010101000110110011010100010101011100001110010100110110111010111121121121111111211121121112122112111212211122121112212122112112111221111111111111111111111111", "positions_angstrom": [[1.106, 0.705, 12.586], [1.345, 3.892, 11.845], [4.593, 9.873, 12.5], [3.596, 3.694, 6.634], [5.059, 10.08, 8.454], [1.994, 6.553, 16.854], [8.973, 6.055, 12.733], [10.355, 10.119, 12.303], [0.497, 1.565, 13.823], [2.484, 10.341, 14.953], [6.963, 6.134, 8.221], [6.933, 4.547, 8.512], [10.087, 9.348, 10.859], [4.485, 0.013, 5.244], [5.513, 1.301, 14.317], [4.47, 0.942, 7.758], [2.295, 10.353, 13.318], [0.477, 1.61, 7.901], [4.698, 9.013, 7.306], [1.615, 8.083, 7.093], [8.976, 4.783, 13.7], [10.179, 6.043, 9.368], [4.222, 6.594, 6.587], [1.276, 1.46, 11.162], [8.115, 3.325, 10.879], [10.227, 4.294, 7.243], [6.672, 10.283, 8.62], [4.768, 8.901, 11.244], [7.027, 1.072, 11.768], [5.058, 1.201, 6.24], [10.396, 6.235, 11.994], [3.952, 9.093, 5.842], [10.001, 10.47, 9.719], [4.401, 7.62, 5.306], [2.312, 8.982, 5.884], [0.42, 6.954, 7.02], [1.219, 3.877, 14.96], [8.428, 6.353, 7.519], [4.422, 3.582, 9.715], [5.656, 6.439, 7.329], [0.746, 8.257, 10.572], [4.059, 3.789, 8.182], [1.75, 2.954, 10.592], [3.312, 2.65, 10.384], [7.269, 3.25, 9.461], [4.502, 2.638, 5.79], [7.608, 0.792, 7.722], [0.862, 3.185, 7.718], [8.03, 2.126, 8.593], [7.448, 7.563, 10.872], [3.504, 6.624, 16.24], [0.58, 6.627, 10.579], [9.959, 5.845, 7.759], [2.048, 3.235, 6.618], [8.739, 8.503, 10.865], [10.395, 0.1, 8.155], [6.852, 7.165, 9.443], [1.39, 3.783, 9.145], [3.802, 5.15, 5.986], [4.446, 9.686, 9.87], [6.345, 8.55, 11.517], [8.996, 0.065, 7.292], [8.596, 7.339, 13.643], [3.444, 6.036, 11.223], [0.916, 9.347, 7.894], [7.467, 2.588, 12.208], [5.788, 2.747, 9.849], [3.982, 7.535, 11.228], [6.688, 1.162, 6.405], [2.064, 6.068, 10.402], [2.917, 7.122, 7.502], [7.782, 6.154, 11.606], [6.784, 5.169, 19.412], [8.984, 8.729, 15.858], [8.105, 6.032, 16.111], [6.734, 0.393, 24.756], [8.25, 5.967, 18.222], [3.19, 5.62, 12.761], [8.664, 6.17, 23.116], [1.513, 3.607, 20.079], [5.791, 6.982, 15.311], [9.928, 4.129, 22.375], [7.037, 1.945, 17.032], [8.743, 1.724, 17.974], [4.872, 8.212, 16.785], [9.838, 5.52, 19.644], [2.71, 8.832, 19.602], [7.828, 9.17, 17.766], [0.159, 2.46, 21.405], [5.261, 5.97, 23.626], [9.072, 7.698, 21.037], [5.55, 2.495, 21.928], [3.843, 10.469, 20.602], [3.574, 9.561, 23.584], [5.949, 10.474, 20.003], [10.246, 6.097, 21.71], [7.6, 7.748, 22.41], [3.898, 2.635, 20.564], [1.825, 7.774, 17.966], [6.271, 2.184, 20.009], [6.646, 4.971, 24.6], [3.544, 7.751, 21.213], [0.366, 7.67, 22.88], [5.494, 10.012, 23.566], [5.478, 6.803, 19.97], [6.373, 8.589, 20.698], [7.408, 2.836, 22.667], [6.163, 6.274, 21.859], [9.267, 7.785, 18.17], [4.178, 5.13, 20.02], [1.986, 2.633, 22.501], [0.888, 8.658, 20.262], [2.738, 0.704, 22.329], [6.059, 8.04, 23.736], [6.696, 7.423, 18.19], [0.324, 4.13, 18.546], [5.232, 4.804, 17.366], [6.379, 0.425, 21.949], [4.62, 4.256, 22.603], [3.385, 2.711, 13.002], [3.507, 6.701, 24.128], [2.912, 4.258, 21.501], [3.855, 4.202, 14.84], [0.275, 8.718, 17.001], [8.542, 9.427, 23.028], [9.886, 0.961, 22.471], [8.21, 2.328, 13.654], [8.898, 2.557, 24.706], [0.985, 9.963, 15.517], [1.834, 5.796, 22.094], [4.454, 1.447, 23.153], [8.316, 3.835, 15.284], [9.007, 4.075, 17.446], [8.176, 1.085, 23.587], [2.394, 10.346, 18.247], [10.241, 9.336, 21.771], [8.3, 4.212, 23.801], [9.646, 2.548, 19.619], [1.398, 0.969, 20.636], [9.545, 10.472, 17.411], [2.457, 7.828, 22.884], [1.452, 9.76, 22.632], [5.225, 3.687, 19.033], [2.492, 1.616, 19.024], [4.467, 5.037, 10.456], [6.34, 4.021, 15.05], [7.826, 0.14, 19.174], [7.493, 9.701, 13.861], [9.565, 2.142, 15.91], [1.033, 2.289, 15.64], [4.145, 2.288, 17.992], [6.594, 9.155, 16.141], [6.1, 3.449, 12.482], [1.141, 2.388, 17.609], [3.748, 9.535, 15.634], [1.668, 5.16, 17.564], [2.337, 4.12, 13.395], [9.261, 0.257, 14.579], [4.214, 7.736, 18.67], [0.805, 7.091, 15.895], [5.016, 5.288, 15.721], [5.429, 9.964, 18.099], [5.097, 0.989, 16.52], [6.213, 0.051, 13.022], [2.73, 1.375, 15.506], [7.663, 7.627, 15.133], [5.001, 3.017, 13.82]]}, "structure_after_r2SCAN": {"cell_angstrom": [10.5, 10.5, 30.0], "elements": "Si O O Si Si Si Si O O Si Si O Si O O O O O O Si O O Si O O O O Si O Si O Si O O O O O O Si O O O Si O Si O Si Si O Si O Si Si O O Si O O O O O O O Si O Si O O O O O O O O O O Hf O O O O O O Hf Hf O Hf Hf Hf Hf O Hf O O Hf Hf Hf O O O O O O Hf Hf O O O O O O O Hf O O Hf O O O O O Hf O Hf O O O O O O O Hf O Hf O Hf Hf O O O Hf O Hf Hf O O O O O Ti O O O O O O Ti Tb O O Ti O Tb Ti O Ti Ti", "tags": "11100111110010101000110110011010100010101011100001110010100110110111010111121121121111111211121121112122112111212211122121112212122112112111221111111111111111111111111", "positions_angstrom": [[0.937, 0.889, 12.619], [1.229, 4.024, 11.816], [4.488, 9.947, 12.512], [3.596, 3.694, 6.634], [5.059, 10.08, 8.454], [1.752, 6.974, 16.868], [8.93, 6.278, 12.842], [10.254, 10.25, 12.304], [0.279, 1.809, 13.788], [2.248, 10.692, 15.042], [6.963, 6.134, 8.221], [6.933, 4.547, 8.512], [10.022, 9.424, 10.888], [4.485, 0.013, 5.244], [5.308, 1.65, 14.352], [4.47, 0.942, 7.758], [2.142, 10.617, 13.411], [0.477, 1.61, 7.901], [4.698, 9.013, 7.306], [1.615, 8.083, 7.093], [8.929, 5.054, 13.871], [10.135, 6.07, 9.381], [4.222, 6.594, 6.587], [1.204, 1.579, 11.178], [8.026, 3.383, 10.896], [10.227, 4.294, 7.243], [6.672, 10.283, 8.62], [4.714, 8.976, 11.255], [6.802, 1.25, 11.857], [5.058, 1.201, 6.24], [10.341, 6.36, 12.05], [3.952, 9.093, 5.842], [9.986, 10.511, 9.712], [4.401, 7.62, 5.306], [2.312, 8.982, 5.884], [0.42, 6.954, 7.02], [1.038, 4.162, 14.944], [8.428, 6.353, 7.519], [4.402, 3.659, 9.727], [5.656, 6.439, 7.329], [0.673, 8.324, 10.604], [4.059, 3.789, 8.182], [1.713, 3.047, 10.618], [3.296, 2.79, 10.491], [7.242, 3.249, 9.451], [4.502, 2.638, 5.79], [7.608, 0.792, 7.722], [0.862, 3.185, 7.718], [8.03, 2.126, 8.593], [7.395, 7.614, 10.888], [3.28, 7.02, 16.29], [0.509, 6.694, 10.6], [9.959, 5.845, 7.759], [2.048, 3.235, 6.618], [8.662, 8.593, 10.878], [10.395, 0.1, 8.155], [6.869, 7.15, 9.454], [1.39, 3.783, 9.145], [3.802, 5.15, 5.986], [4.429, 9.768, 9.878], [6.25, 8.546, 11.51], [8.996, 0.065, 7.292], [8.537, 7.599, 13.697], [3.394, 6.135, 11.154], [0.916, 9.347, 7.894], [7.267, 2.779, 12.227], [5.748, 2.782, 9.838], [3.852, 7.657, 11.195], [6.688, 1.162, 6.405], [1.99, 6.133, 10.377], [2.917, 7.122, 7.502], [7.74, 6.266, 11.717], [6.469, 5.632, 19.437], [8.756, 9.11, 15.884], [7.85, 6.444, 16.147], [6.414, 0.916, 24.77], [7.955, 6.397, 18.227], [3.18, 5.703, 12.696], [8.344, 6.692, 23.13], [1.214, 4.113, 20.093], [5.571, 7.391, 15.294], [9.608, 4.652, 22.388], [6.828, 2.407, 16.953], [8.496, 2.152, 17.99], [4.673, 8.588, 16.807], [9.54, 5.974, 19.636], [2.418, 9.269, 19.609], [7.545, 9.614, 17.784], [-0.161, 2.984, 21.432], [4.941, 6.492, 23.639], [8.756, 8.211, 21.049], [5.227, 3.024, 21.949], [3.52, 10.986, 20.54], [3.254, 10.084, 23.598], [5.656, 10.981, 20.013], [9.925, 6.618, 21.723], [7.28, 8.27, 22.423], [3.588, 3.137, 20.603], [1.536, 8.111, 18.065], [5.96, 2.686, 20.019], [6.326, 5.494, 24.613], [3.252, 8.264, 21.243], [0.046, 8.193, 22.894], [5.174, 10.535, 23.579], [5.193, 7.28, 19.986], [6.077, 9.1, 20.699], [7.088, 3.359, 22.68], [5.848, 6.789, 21.872], [8.971, 8.211, 18.19], [3.858, 5.631, 20.001], [1.666, 3.155, 22.514], [0.583, 9.158, 20.279], [2.418, 1.227, 22.342], [5.739, 8.563, 23.75], [6.401, 7.861, 18.195], [0.042, 4.58, 18.551], [5.071, 5.164, 17.311], [6.059, 0.948, 21.962], [4.3, 4.779, 22.616], [3.207, 2.907, 13.092], [3.187, 7.224, 24.141], [2.591, 4.779, 21.51], [3.65, 4.508, 14.876], [0.026, 9.137, 17.094], [8.222, 9.95, 23.041], [9.566, 1.484, 22.485], [7.963, 2.61, 13.702], [8.578, 3.079, 24.719], [0.731, 10.398, 15.603], [1.514, 6.318, 22.107], [4.134, 1.97, 23.166], [8.064, 4.164, 15.362], [8.722, 4.464, 17.467], [7.856, 1.608, 23.6], [2.011, 10.766, 18.26], [9.925, 9.855, 21.795], [7.98, 4.735, 23.814], [9.365, 3.001, 19.634], [1.091, 1.488, 20.668], [9.262, 10.877, 17.43], [2.137, 8.351, 22.897], [1.132, 10.282, 22.646], [4.911, 4.169, 19.043], [2.207, 2.034, 19.055], [4.437, 5.165, 10.37], [6.128, 4.477, 14.938], [7.534, 0.633, 19.172], [7.279, 9.908, 13.859], [9.353, 2.509, 15.918], [0.804, 2.621, 15.682], [3.862, 2.714, 18.031], [6.357, 9.595, 16.146], [5.912, 3.682, 12.412], [0.854, 2.809, 17.641], [3.508, 9.906, 15.724], [1.365, 5.554, 17.491], [2.16, 4.327, 13.378], [9.031, 0.604, 14.618], [3.943, 8.213, 18.687], [0.613, 7.598, 15.903], [4.794, 5.68, 15.674], [5.198, 10.402, 18.12], [4.831, 1.415, 16.552], [5.955, 0.316, 13.142], [2.508, 1.732, 15.564], [7.477, 8.028, 15.084], [4.834, 3.372, 13.809]]}, "notes_on_the_results": {"known_limit": "Where our DFT code holds a lanthanide's 4f shell in the core, it uses pslibrary's PAW files with an added f projector. That projector was set by agreement with VASP, so a repeat in VASP isn't wholly independent. "}, "run_times": ["melt and quench of 2 cells with the learned potential PET-MAD, 64 runs (167 atoms): 2,082 to 5,155 s each on 4 vCPUs (AMD EPYC, Intel Xeon).", "r²SCAN relaxation in our DFT code, 128 runs (167 atoms): 120 to 1,335 s each on 16 vCPUs (AMD EPYC, Intel Xeon).", "HSE06 single point in our DFT code, 4 runs (167 atoms): 457 to 1,070 s each on 16 vCPUs (AMD EPYC, Intel Xeon)."]}